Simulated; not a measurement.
{"material": "amorphous Si₅₈Al₃₃Ca₉ oxide", "nominal_atomic_percent": {"Al": 12.02, "Ca": 3.28, "O": 63.57, "Si": 21.13}, "how_its_cells_were_made": "The learned potential PET-MAD-S 1.6 cooled 6 melts of about 99 atoms (starting temperature 3800 to 4400 K) at 85 to 96 K/ps, with its pressure corrected to DFT's, to 45% of their starting temperature, and then to 300 K in a few ps. VASP, in r²SCAN+rVV10 without spin, then relaxed each glass's atoms and volume at 0 K. Springs kept the hot anions from pairing. So fast a quench leaves more disorder than a real glass has, and the composition may really crystallise or unmix.", "cells": 6, "density": {"method": "The volume that VASP's r²SCAN+rVV10 gave after the learned potential's quench.", "known_error": "It was 4% from the measured density (root mean square) in 45 oxide glasses and dense films.", "g_per_cm3": 2.53}, "thermal_conductivity": {"method": "Calculated by the harmonic theory of Allen and Feldman, in r²SCAN+rVV10 without spin, by our plane-wave PAW DFT code. That relaxed each cell's atoms again at its volume, to 0.003 eV/Å, and found its force constants by perturbation theory, at 500 eV and Γ. They were interpolated to 4×4×4 wavevectors, with the long-ranged forces of the Born charges. A mode's diffusivity sums its couplings to the others by the heat flux, and we gave that sum's delta function a Gaussian's standard deviation of 1.4 to 1.5 meV, which is four spacings of the lower half of the modes. The modes have Bose–Einstein statistics, and the structure is frozen at every temperature. Anharmonicity, the long free paths of sound waves, any electrons' heat and a film's interfaces are left out.", "known_error": "It usually reads low, and it failed its check on films. For about 55 bulk oxide glasses at room temperature, it gave a median 0.8 of the measured value, and 0.65 to 1.1 for eight in ten. About a quarter of those were measured as diffusivities, which we multiplied by our own heat capacities. For 19 oxide and nitride films the median was 0.8 too, but that range was 0.5 to 1.6, and it predicted the changes between one laboratory's films no better than assuming none. In–Zn and In–Ga–Zn oxides read 0.45 to 0.75, and no oxide of Hf or Zr could be checked. Other temperatures are nearly unchecked, and the cold values can be much lower still, as Si₃N₄'s was at 100 K.", "numerical_tests": "In tests on three to fourteen oxide cells each, other k-points, a higher cutoff or HSE06 moved the value at 300 K by under 2%. Twice the atoms moved Al₂O₃'s by 2%, and SiO₂'s by −1 ± 8%. VASP's force constants, with our own sum, agreed within 3% in two cells.", "at_300_k_w_per_m_k": 0.947, "its_standard_error_over_the_cells": 0.03, "by_cell_at_300_k_w_per_m_k": {"1": 0.978, "2": 1.01, "3": 0.893, "4": 0.829, "5": 1.0, "6": 0.973}, "thermal_diffusivity_at_300_k_mm2_per_s": 0.499, "by_temperature_w_per_m_k": {"100 K": 0.457, "150 K": 0.647, "200 K": 0.78, "250 K": 0.876, "300 K": 0.947, "400 K": 1.04, "500 K": 1.1, "600 K": 1.14}}, "minimum_thermal_conductivity": {"method": "Cahill and Pohl's formula, for comparison, with the speeds of sound from Voigt's averages of VASP's r²SCAN+rVV10 elastic constants. For those a learned potential proposed how the ions follow a strain.", "known_error": "For about 75 oxides and nitrides, the value at 300 K was a median 1.0 times the measured one, and 0.7 to 1.6 for eight in ten. Such cells' Young's moduli average about a fifth under the measured ones, so the speeds are probably a tenth low.", "longitudinal_and_transverse_speeds_km_per_s": [6.13, 3.53], "at_300_k_w_per_m_k": 1.1, "at_high_temperature_w_per_m_k": 1.3}, "thermodynamics": {"method": "Our harmonic sums over the same r²SCAN+rVV10 modes of our DFT code, at constant volume.", "known_error": "They weren't checked against measurements. They leave out anharmonicity, expansion, the glass transition and the configurational entropy.", "heat_capacity_j_per_g_k": {"100 K": 0.265, "150 K": 0.421, "200 K": 0.552, "250 K": 0.66, "300 K": 0.75, "400 K": 0.882, "500 K": 0.97, "600 K": 1.03}, "vibrational_entropy_at_300_k_j_per_k_and_mole_of_atoms": 14.6, "zero_point_energy_mev_per_atom": 97.4}, "vibrations": {"method": "Our sums over the same harmonic r²SCAN+rVV10 modes and Allen–Feldman diffusivities of our DFT code, with the cells pooled. A participation ratio is 1 where all atoms share a mode's energy equally.", "known_error": "They weren't checked against measurements. In four cells of various glasses, VASP's wavenumbers agreed within about 5 cm⁻¹ (root mean square). So small a cell describes the lowest band poorly, and overstates a localised mode's participation ratio.", "columns": ["per cent of the modes", "their mean diffusivity in mm²/s", "per cent of the conductivity at 300 K", "their mean participation ratio at Γ", "per cent of the infrared intensity at Γ, by the Born charges of every cell"], "by_wavenumber_per_cm": {"0 to 100": [5.4, 0.905, 15.6, 0.43, 0.3], "100 to 200": [12.6, 0.707, 27.7, 0.45, 1.3], "200 to 300": [13.3, 0.564, 21.5, 0.46, 2.8], "300 to 400": [13.3, 0.458, 15.7, 0.48, 6.2], "400 to 500": [11.4, 0.335, 8.6, 0.45, 9.4], "500 to 600": [6.9, 0.271, 3.5, 0.36, 5.5], "600 to 700": [6.7, 0.287, 2.9, 0.32, 7.0], "700 to 800": [7.7, 0.232, 2.2, 0.29, 7.9], "800 to 900": [4.4, 0.128, 0.5, 0.15, 9.1], "900 to 1000": [5.1, 0.123, 0.4, 0.11, 15.6], "1000 to 1100": [7.1, 0.187, 0.7, 0.16, 22.5], "1100 to 1200": [5.2, 0.27, 0.6, 0.15, 10.2], "1200 to 1300": [0.9, 0.188, 0.1, 0.05, 2.2]}}, "dielectric_response": {"method": "Perturbation theory in r²SCAN+rVV10 by our DFT code, on a shifted 2×2×2 mesh, with the ions' part from the harmonic modes at Γ. One soft mode can dominate that part in a cell, so these are medians over every cell.", "known_error": "These weren't themselves checked against measurements. In 356 oxide cells both constants were a median 2% above those of a method in VASP, whose static constant erred by about 25% against measured oxides. That one was 1.6 to 1.8 times too high for five of nine films with much La or Zr, and only 0.4 to 0.6 of the four highest measured constants, those of Nb₂O₅, SrTa₂O₆, LaLuO₃ and a bismuth borate.", "electronic_dielectric_constant": 2.4, "static_dielectric_constant": 5.89, "mean_born_charges_e": {"Al": 2.7, "Ca": 2.33, "O": -1.68, "Si": 3.13}}, "run_times": ["r²SCAN+rVV10 relaxation, perturbation theory with a field and Allen–Feldman sums in our DFT code, 6 runs (99 to 101 atoms): 327 to 624 s each on 16 vCPUs (AMD EPYC)."]}